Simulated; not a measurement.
{"material": "an amorphous solid of 57.5% CaO, 27.7% Al₂O₃, 7.9% SiO₂, 6.9% MgO by moles", "nominal_atomic_percent": {"Al": 19.03, "Ca": 19.76, "Mg": 2.38, "O": 56.12, "Si": 2.72}, "how_its_cells_were_made": "The learned potential PET-MAD-S 1.6 cooled 6 melts of about 98 atoms (starting temperature 3200 to 3700 K) at 70 to 81 K/ps, with its pressure corrected to DFT's, to 45% of their starting temperature, and then to 300 K in a few ps. VASP, in r²SCAN+rVV10 without spin, then relaxed each glass's atoms and volume at 0 K. Springs kept the hot anions from pairing. So fast a quench leaves more disorder than a real glass has, and the composition may really crystallise or unmix.", "cell": "Number 6 of 6. One cell's values scatter about the glass's.", "atoms_in_the_cell": {"Al": 18, "Ca": 19, "Mg": 2, "O": 54, "Si": 3}, "structure": {"method": "A learned potential's quench, last relaxed in r²SCAN+rVV10 by our DFT code.", "cubic_cell_side_angstrom": 10.868, "positions_angstrom": {"Al": [[1.43, 1.94, 7.63], [1.6, 6.14, 0.46], [0.65, 1.96, 2.45], [10.36, 8.53, 5.51], [9.58, 3.45, 4.7], [6.56, 0.59, 2.66], [5.44, 8.65, 8.67], [1.83, 8.2, 3.89], [3.65, 6.18, 9.49], [5.93, 0.04, 5.45], [5.68, 8.7, 3.32], [10.73, 2.24, 10.46], [7.91, 8.79, 7.14], [2.24, 0.25, 10.03], [3.24, 8.51, 0.93], [1.61, 4.61, 8.51], [10.39, 10.63, 8.85], [4.14, 2.69, 2.63]], "Ca": [[10.77, 7.64, 8.75], [8.17, 6.35, 4.2], [3.31, 2.69, 5.53], [4.64, 7.76, 5.93], [2.22, 9.98, 6.94], [0.17, 5.59, 3.05], [6.4, 7.95, 0.58], [6.82, 5.98, 9.03], [9.11, 10.47, 2.98], [6.64, 2.98, 5.06], [1.32, 6.1, 6.16], [5.15, 0.65, 8.31], [8.49, 3.48, 1.58], [3.01, 10.73, 2.76], [0.45, 9.65, 0.84], [8.83, 0.69, 6.41], [9.7, 3.87, 7.78], [4.23, 5.89, 3.0], [7.84, 10.85, 10.63]], "Mg": [[2.18, 3.46, 0.75], [0.69, 0.4, 4.67]], "O": [[7.48, 4.05, 8.33], [10.85, 3.11, 1.26], [8.33, 6.95, 10.42], [1.02, 9.85, 9.4], [8.72, 2.81, 6.07], [7.05, 1.53, 9.17], [9.07, 6.23, 2.05], [2.04, 5.3, 1.91], [8.2, 4.05, 3.74], [1.54, 1.54, 0.15], [10.01, 0.55, 10.38], [6.13, 9.72, 9.82], [6.82, 9.68, 2.41], [5.67, 5.68, 1.18], [7.13, 0.79, 4.34], [9.97, 10.19, 5.04], [10.5, 4.88, 5.07], [8.78, 7.85, 5.94], [5.16, 1.46, 6.15], [5.0, 9.7, 4.58], [4.93, 1.15, 2.58], [7.0, 10.23, 6.67], [1.96, 8.45, 2.14], [2.06, 9.77, 4.59], [4.6, 8.27, 1.98], [4.66, 3.73, 3.92], [2.85, 6.03, 7.96], [1.82, 1.19, 6.02], [10.72, 0.95, 7.66], [2.75, 7.27, 10.68], [0.05, 6.97, 0.28], [4.21, 3.45, 1.04], [0.17, 7.6, 4.15], [2.91, 6.98, 4.59], [10.56, 2.2, 3.92], [9.24, 8.81, 1.18], [7.86, 1.23, 1.7], [9.08, 3.05, 10.11], [0.65, 3.0, 9.01], [5.04, 7.3, 9.67], [0.17, 5.58, 8.12], [4.78, 4.77, 9.69], [0.67, 8.28, 6.77], [2.77, 0.98, 8.54], [2.13, 4.88, 10.2], [3.06, 10.14, 0.37], [2.04, 3.6, 7.1], [4.29, 9.35, 7.58], [6.72, 3.58, 0.02], [2.41, 2.29, 2.77], [6.05, 7.16, 4.09], [6.59, 7.73, 7.62], [9.14, 9.49, 8.29], [0.52, 0.21, 2.55]], "Si": [[5.31, 4.4, 0.29], [7.55, 3.0, 9.54], [9.34, 7.21, 0.79]]}}, "density": {"method": "The volume that VASP's r²SCAN+rVV10 gave after the learned potential's quench.", "known_error": "It was 4% from the measured density (root mean square) in 45 oxide glasses and dense films.", "g_per_cm3": 2.9}, "thermal_conductivity": {"method": "Calculated by the harmonic theory of Allen and Feldman, in r²SCAN+rVV10 without spin, by our plane-wave PAW DFT code. That relaxed the cell's atoms again at its volume, to 0.003 eV/Å, and found its force constants by perturbation theory, at 500 eV and Γ. They were interpolated to 4×4×4 wavevectors, with the long-ranged forces of the Born charges. A mode's diffusivity sums its couplings to the others by the heat flux, and we gave that sum's delta function a Gaussian's standard deviation of 1.3 meV, which is four spacings of the lower half of the modes. The modes have Bose–Einstein statistics, and the structure is frozen at every temperature. Anharmonicity, the long free paths of sound waves, any electrons' heat and a film's interfaces are left out.", "known_error": "It usually reads low, and it failed its check on films. For about 55 bulk oxide glasses at room temperature, it gave a median 0.8 of the measured value, and 0.65 to 1.1 for eight in ten. About a quarter of those were measured as diffusivities, which we multiplied by our own heat capacities. For 19 oxide and nitride films the median was 0.8 too, but that range was 0.5 to 1.6, and it predicted the changes between one laboratory's films no better than assuming none. In–Zn and In–Ga–Zn oxides read 0.45 to 0.75, and no oxide of Hf or Zr could be checked. Other temperatures are nearly unchecked, and the cold values can be much lower still, as Si₃N₄'s was at 100 K.", "at_300_k_w_per_m_k": 1.06, "along_x_y_and_z_at_300_k_w_per_m_k": [1.12, 1.04, 1.01], "by_temperature_w_per_m_k": {"100 K": 0.538, "150 K": 0.752, "200 K": 0.896, "250 K": 0.992, "300 K": 1.06, "400 K": 1.14, "500 K": 1.19, "600 K": 1.22}}, "dielectric_response": {"method": "Perturbation theory in r²SCAN+rVV10 by our DFT code, on a shifted 2×2×2 mesh, with the ions' part from the harmonic modes at Γ. One soft mode can dominate that part in a cell.", "known_error": "These weren't themselves checked against measurements. In 356 oxide cells both constants were a median 2% above those of a method in VASP, whose static constant erred by about 25% against measured oxides. That one was 1.6 to 1.8 times too high for five of nine films with much La or Zr, and only 0.4 to 0.6 of the four highest measured constants, those of Nb₂O₅, SrTa₂O₆, LaLuO₃ and a bismuth borate.", "electronic_dielectric_constant": 2.84, "static_dielectric_constant": 10.0, "mean_born_charges_e": {"Al": 2.51, "Ca": 2.32, "Mg": 2.0, "O": -1.89, "Si": 2.98}}, "run_times": ["r²SCAN+rVV10 relaxation, perturbation theory with a field and Allen–Feldman sums in our DFT code (96 atoms): 387 s on 16 vCPUs (AMD EPYC)."]}